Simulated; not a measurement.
{"formula": "Sr2Pt(OH)8", "space_group": "P2_1/c", "property": "dielectric response", "method": {"name": "r²SCAN perturbation theory, at 0 K", "program": "dft", "known_error": "In our tests against measurements, in r²SCAN, electronic permittivities under 5, in transition metals' compounds, were typically 10% off (4 crystals), and static ones under 20 were 4% off (85, mostly measured at room temperature), but no tested crystal was molecular or hydrogen-bonded."}, "notes": ["Harmonic stretches of bonds to H lie several per cent above the real ones.", "Any group that turns in the real crystal, and would add to the static permittivity, is held here in one orientation.", "The indices and the reflectance, at normal incidence, hold well below the gap and above the vibrations, and the polarisability is by Clausius and Mossotti's relation. A single permittivity is a mean over directions, and the single index and the reflectance follow from the mean electronic permittivity. The principal indices are listed lowest first, and the birefringence is their spread.", "Tensors have x along a and y in the plane of a and b, and a Born tensor is that of the atom at its site's listed position, with a row for each direction of the field. An element's sites are numbered in the structure's order.", "The listed frequencies are harmonic, at Γ and transverse, with each degenerate set given once. Stability away from Γ wasn't calculated.", "The values leave out spin–orbit coupling.", "The remaining notes are on the crystal's structure and ground state.", "In our tests on compounds of Rh, Ir, Pd, Pt or Au with oxygen or a halogen, the gap in r²SCAN was typically 30 to 50% narrower than HSE06's, which may itself be too wide."], "values": {"static_permittivity": 8.06, "electronic_permittivity": 3.13, "ionic_permittivity": 4.92, "refractive_index": 1.77, "principal_refractive_indices": [1.752, 1.778, 1.781], "birefringence": 0.029, "reflectance_below_the_gap": 0.077, "electronic_polarisability_Å3_per_formula_unit": 18.0, "static_permittivity_tensor": [[7.18, 0, 0.83], [0, 8.41, 0], [0.83, 0, 8.58]], "electronic_permittivity_tensor": [[3.17, 0, 0.02], [0, 3.16, 0], [0.02, 0, 3.07]], "born_charges_e": [{"site": "Sr", "mean": 2.49, "tensor": [[2.48, 0.13, -0.02], [0.21, 2.37, -0.11], [-0.03, -0.06, 2.64]]}, {"site": "Pt", "mean": 2.52, "tensor": [[2.74, 0.08, -0.28], [-0.11, 2.56, -0.01], [-0.11, 0.18, 2.26]]}, {"site": "O1", "mean": -1.31, "tensor": [[-0.95, -0.1, 0.15], [0.05, -1.86, 0.48], [0, 0.43, -1.12]]}, {"site": "O2", "mean": -1.53, "tensor": [[-1.68, -0.46, 0.3], [-0.38, -1.46, 0.13], [0.31, 0.2, -1.45]]}, {"site": "O3", "mean": -1.22, "tensor": [[-1.64, -0.08, -0.5], [-0.04, -0.86, -0.2], [-0.51, -0.24, -1.17]]}, {"site": "O4", "mean": -1.63, "tensor": [[-1.64, -0.36, -0.28], [-0.17, -1.66, 0.06], [-0.16, 0.13, -1.58]]}, {"site": "H1", "mean": 0.49, "tensor": [[0.47, 0.21, 0.16], [0.38, 0.4, 0.29], [0.28, 0.2, 0.61]]}, {"site": "H2", "mean": 0.67, "tensor": [[0.75, 0.6, 0.45], [0.48, 1.0, 0.4], [0.24, 0.18, 0.27]]}, {"site": "H3", "mean": 0.37, "tensor": [[0.31, -0.1, 0.03], [-0.09, 0.32, 0.01], [0.01, -0.03, 0.48]]}, {"site": "H4", "mean": 0.4, "tensor": [[0.54, 0.17, -0.14], [0.13, 0.48, -0.03], [-0.08, 0.05, 0.19]]}], "infrared_active_frequencies_cm-1": [62, 69, 98, 108, 113, 126, 127, 134, 148, 173, 175, 181, 224, 277, 278, 289, 292, 298, 305, 308, 309, 325, 340, 350, 357, 386, 393, 466, 509, 518, 521, 531, 533, 539, 560, 583, 603, 649, 712, 856, 857, 945, 950, 1106, 1111, 1142, 1144, 1317, 1323, 3001, 3028, 3507, 3514, 3640, 3645, 3744, 3762], "permittivity_that_each_adds": [0.05, 0.26, 0.12, 0.22, 0.31, 0.07, 0.27, 0.57, 0.01, 0.29, 0.15, 0.93, 0.02, 0.01, 0.04, 0.13, 0.0, 0.06, 0.06, 0.06, 0.0, 0.04, 0.12, 0.09, 0.01, 0.09, 0.07, 0.21, 0.03, 0.01, 0.13, 0.08, 0.02, 0.0, 0.0, 0.15, 0.03, 0.0, 0.05, 0.0, 0.01, 0.03, 0.03, 0.01, 0.0, 0.0, 0.0, 0.0, 0.01, 0.03, 0.02, 0.0, 0.01, 0.0, 0.0, 0.0, 0.0], "other_optical_frequencies_cm-1": [85, 93, 95, 118, 122, 140, 148, 168, 174, 184, 189, 194, 208, 226, 227, 237, 268, 277, 291, 300, 305, 344, 391, 397, 512, 512, 540, 546, 549, 555, 567, 570, 600, 613, 679, 727, 856, 858, 964, 975, 1063, 1068, 1123, 1124, 1298, 1304, 3036, 3049, 3519, 3521, 3645, 3646, 3744, 3762], "highest_polar_longitudinal_frequency_cm-1": 3762}, "structure": {"cell": {"a": 5.973, "b": 11.013, "c": 5.987, "beta": 113.07}, "sites": [["Sr", "4e", 0.2726, 0.1277, 0.6049], ["Pt", "2a", 0, 0, 0], ["O", "4e", 0.0173, 0.1691, 0.8747], ["O", "4e", 0.118, 0.5616, 0.2478], ["O", "4e", 0.3471, 0.0263, 0.2354], ["O", "4e", 0.4423, 0.7298, 0.4725], ["H", "4e", 0.1471, 0.6924, 0.734], ["H", "4e", 0.2398, 0.6253, 0.3354], ["H", "4e", 0.3643, 0.7396, 0.0751], ["H", "4e", 0.4106, 0.0872, 0.1586]], "relaxed_in": "r²SCAN", "starting_structure": "a calculated one from the Materials Project"}, "ground_state": {"method": "r²SCAN", "program": "dft", "energy_above_hull_meV_per_atom": 0, "magnetic_order": "none"}, "notes_on_the_results": {"notes": ["Of the 4.92 that the ions add to the mean permittivity, 0.93 comes from the vibration at 181 cm⁻¹ (kinetic energy 87% O and 11% Sr) and 0.57 from that at 134 cm⁻¹ (54% Sr, 30% Pt and 15% O). The lowest vibration that adds 0.1 or more is at 69 cm⁻¹ (48% Pt, 33% Sr and 19% O), and adds 0.26. The polar vibrations' mean frequency, weighted by what each adds and taken over inverse squares, is 150 cm⁻¹. That leaves out those under 69 cm⁻¹, which together add only 0.05.", "The lowest optical vibration's kinetic energy is 57% Pt, 23% O and 19% Sr, and the highest one's 94% H.", "The structure's symmetry forbids piezoelectricity."]}, "run_times": {"this_property": ["r²SCAN DFPT Γ-point phonons, permittivity and Born charges with their ground state (38 atoms, 24 k-points, further k-points of its own for the field's response): 82 s on 16 vCPUs (Intel Xeon)."]}}